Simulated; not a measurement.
{"defect": "C in place of N", "passivant": "H", "place": "5.9 Å into the GaN from interface 2, the N face, (000-1), of GaN under SiO₂", "stack": "SiO₂ on the polar faces of GaN", "series": ["H beside C on the N site of GaN in a stack of SiO₂ on the polar faces of GaN, by its depth at interface 1, the Ga face, (0001), of GaN under SiO₂"], "model": "The clean cell has 266 atoms and is 11.5 × 11.5 Å in the plane. It repeats 12 Å of GaN and 13 Å of amorphous SiO₂, with no vacuum. In the plane the GaN has r²SCAN's lattice constant (a = 3.184 Å). The film is one small, fully bonded network of about 2.3 g/cm³, which stands in for the glass. Interface 1 has 12 Ga–O bonds to the film. Interface 2 has seven N–Si and four N–Ga bonds to the film, with four Ga atoms in the film beside it. Both faces' bonding was chosen by counting electrons, to fill every bond and to offset the crystal's polarisation. The cell has one threefold Ga atom and three threefold O atoms. The cell is one of 48 networks that were annealed by switching bonds under a model of springs, with six H atoms on chosen sorts of site. The learned potential PET-MAD relaxed the lowest, and r²SCAN chose among eight for a low energy, a clean gap, a small field in the channel and a usual density. The cell was aged until 47 anneals and pushes with PET-MAD proposed nothing that r²SCAN put 0.01 eV lower. r²SCAN then relaxed its atoms and its period. A real interface has many local structures, and this is only one.", "method": "Plane-wave PAW DFT in our DFT code, with waves that fade out about a cutoff of 510 eV and end at 561, the one k-point (¼, ¼, ¼) and 0.01 eV of Gaussian smearing. The meta-GGA r²SCAN and the screened hybrid HSE06 each relaxed all the atoms, at a fixed lattice. The learned potential PET-MAD, which knows no charge, relaxed 52 starts of the bare defect and 80 with the passivant, and proposed their forms. Rough neutral single points, and then the relaxed states' orbitals, suggested which charges could be stable with the Fermi level between about -0.3 and 3.5 eV on HSE06's scale below. No charge past ±4 was tried, nor past ±2 in a cell that differs from the clean one only by an O atom or an added H. This case is an exception, as its search went on to +6. r²SCAN relaxed the likeliest forms, and any that were built by rule, with the charge +5, +4, +3, +2, +1, 0 or −1 when bare and +6, +4, +3, +2, +1 or 0 with the passivant. In each charge that the bare defect or the passivated one held, it also relaxed any new form among the lowest two that another learned potential found from those forms and 32 or more distortions. For the bare and the passivated defect that search had two rounds, whose starts and forms are counted together, repeats included. The second had more and other distortions, and handed up to twice as many forms to r²SCAN. In the end, in the model of the images, one Gaussian and its dipole were replaced, unless that gave a lower energy, by three Gaussian charges of either sign, at the defect's centre and 4 Å above and below it, which add up to its own and are fitted to the far atoms' potential. The forms were then ranked again. HSE06 relaxed the lowest of them, and further starts. Each charge's lowest state was then solved again with a free spin and a search for lower electronic states. A charge counts only if it stays at the defect, and its periodic images are removed by this study's own solution of Komsa and Pasquarello's model for layered dielectrics. The single points are only of the charges that HSE06 holds. So small a cell can't show a shallow level. A layer's band edges are calculated apart, in the same functional on a k-mesh, and lined up by the potential at its inner atoms. They are the bulk material's, and lack a thin layer's confinement, though a monolayer's are those of the lone sheet. A crystal's have r²SCAN's shift from spin–orbit coupling, which nothing else has, and a glass's lie in the tails of its bands. No energy has vibrations or temperature.", "known_errors": "Against 10 measured activation energies of H₂'s reaction with dangling bonds and of the H's loss, with zero-point terms, HSE06 was 0.35 eV off on average (16% of their size). That missed our marks, but beat predicting no change between like cases. The others' mean misses were: HISS 0.36 eV (17%), r²SCAN 0.39 eV (18%). At the Si and Ge of a channel, its barriers counted from H₂ in the gas were on average 0.33 eV too low (21%), and its energies to free an H atom 0.48 eV too high (18%). Some of the measured barriers count from H₂ dissolved in the oxide, which could move that first error by 0.1 eV (6%) either way. Those are all in Si, SiGe, SiC or SiO₂, and no other material's, passivant's or step's energy was checked. r²SCAN's anharmonic X–H stretches were on average 2.6% from 12 measured ones, some of them on free surfaces. That failed our check, as it did no better between like cases than predicting no change. Against 10 measured levels of dangling bonds at Si and SiC under SiO₂, HSE06 was 0.58 eV off on average (28% of the gap). That failed our check, as it did no better between like cases than predicting no change. On Si its +1/0 levels were on average 0.31 eV too low (28%), and its 0/−1 levels 0.13 eV too high (12%). On SiC those of a C adatom over a second-layer C, which may not be the measured centre, were 2.01 eV too high (62%). On the hollow site, which was tried afterwards, its +1/0 level was 0.43 eV too low (13%), and its 0/−1 level 0.92 eV too high (28%). Against 46 measured levels of main-group defects in bulk crystals, placed in the middle of such stacks' channels, HSE06 gave a value for 43, and was 0.13 eV off on average (7% of the gap). That missed our marks, but beat predicting no change between like cases. Against 24 measured levels of transition metals placed likewise, HSE06 was 0.18 eV off on average (13% of the gap). That passed our check. Against 9 measured levels in insulators, which are less surely assigned, HSE06 gave a value for 7, and was 0.54 eV off on average (8% of the insulator's calculated gap), mostly too low. That missed our marks, but beat predicting no change between like cases. Against 36 measured valence offsets at insulators, HSE06 was 0.73 eV off on average (36% of their size), mostly too low. That missed our marks, but beat predicting no change between like cases. HSE06's isotropic hyperfine couplings were a median of 22% from 9 measured ones. That missed our marks, but beat predicting no change between like cases. This stack's HSE06 barrier for holes from GaN into amorphous SiO₂, at its (0001) face, is 1.16 eV (53%) under the median of 4 laboratories' measurements, which span 1.4 eV. This stack's HSE06 barrier for holes from GaN into amorphous SiO₂, at its (000-1) face, is 1.60 eV (60%) under the median of 2 laboratories' measurements, which span 1.1 eV. This stack's HSE06 barrier for electrons from GaN into amorphous SiO₂, at its (0001) face, is 0.31 eV (11%) over one laboratory's measurement. This stack's HSE06 barrier for electrons from GaN into amorphous SiO₂, at its (000-1) face, is 1.10 eV (52%) over one laboratory's measurement. A 4×4 k-mesh moved r²SCAN's formation energies of seven defects by up to 0.03 eV (about 1%) in a stack on Si that is 12 Å wide, and a Si vacancy's by 0.18 eV (about 5%) in one of 11 Å. The search for forms had one round unless the method says two, and it can miss a lower one, above all in a glass. After one round, a harder search put some charge over 0.1 eV lower in r²SCAN in 18 of 70 random defects, by 0.55 eV on average (19% of those formation energies) and up to 1.3. After two, a third round did so in 8 of 50 others, by 0.47 eV on average (23% of those formation energies) and up to 1.0. A state with fewer than two unpaired electrons had our DFT code's light search for lower electronic states, and its standard one lowered none of 180 such states. In 139 defects, VASP's r²SCAN levels on the same structures differed by 0.02 eV on average (0.8% of the first layer's HSE06 gap). In 73 cases drawn at random, a wider search from another seed found a passivated form over 0.1 eV lower in r²SCAN for 21, by up to 3.44 eV (74% of its binding energy). In 69 cases, VASP's r²SCAN binding energy on the same structures differed by 0.03 eV on average (0.5%).", "notes": ["In HSE06's charge +6, +5, +4, +3 and +1 the passivant isn't bonded to C267, as it is in the rest. A level between the two sorts moves the passivant, which may have a barrier.", "The lone interstitial: In HSE06's charge +1 it brings the new bonds N8–Ga53 and N68–H267. In HSE06's charge −1 it brings the new bonds Ga48–H267, Ga55–H267 and Ga58–H267.", "At a level outside the gap of GaN, one of the two charges would in time give its carrier to those bands. It stays at the defect here, since this thin cell's gap is wider or its own atoms hold it.", "Bare: In HSE06 these atoms have left their sites in the clean stack, by up to 2.1 Å: in charge +5, +4, +3 and +2, C267. The energies and levels of such a charge include that rearrangement.", "Bare: In HSE06's charge +5, +4 and +3 the stack has rebonded well beyond the defect, and an atom over 5 Å away has moved by over 1 Å. Its energy and levels include that rearrangement.", "Bare: In HSE06 the far atoms' potential fits the model of charge +5, +4 and +3 poorly, so its correction is less sure.", "Bare: In charge +5 it lies 4.9 Å into the GaN from interface 1, the Ga face, (0001), of GaN under SiO₂.", "Bare: In charge +4 it lies 5.2 Å into the GaN from interface 1, the Ga face, (0001), of GaN under SiO₂.", "Bare: In charge +3 it lies 5.3 Å into the GaN from interface 1, the Ga face, (0001), of GaN under SiO₂.", "Bare: In charge +2 it lies 5.4 Å into the GaN from interface 1, the Ga face, (0001), of GaN under SiO₂.", "With the passivant: In HSE06 these atoms have left their sites in the clean stack, by up to 2.0 Å: in charge +6, +5, +4 and +3, C267. The energies and levels of such a charge include that rearrangement.", "With the passivant: In HSE06's charge +6, +5, +4 and +3 the stack has rebonded well beyond the defect, and an atom over 5 Å away has moved by over 1 Å. Its energy and levels include that rearrangement.", "With the passivant: In HSE06 the far atoms' potential fits the model of charge +6 and +5 poorly, so its correction is less sure."], "conventions": "Edges, levels and orbitals count from each functional's own valence edge of GaN, where that layer comes nearest to the bare defect, though a lone interstitial inside that layer counts from the edge at its own place. A built-in field makes that edge vary with depth, which moves any energy that changes the charge. A binding energy is what it takes to remove the passivant, and a reaction energy is negative where passivation gives energy off. An energy at an edge or at mid-gap has the Fermi level there in GaN, and each defect in its lowest held charge. Atoms keep their numbers in the clean stack, added ones follow those, and z runs across the layers. Each near atom is at its periodic image nearest the defect, so a bond may cross the cell's edge. An IAO charge is an atom's charge in our DFT code's intrinsic atomic orbitals.", "band_edges_eV": {"HSE06": {"GaN": {"valence": 0.0, "conduction": 3.21}, "amorphous SiO₂": {"valence": -1.08, "conduction": 6.4}}, "HISS": {"GaN": {"valence": 0.0, "conduction": 4.06}, "amorphous SiO₂": {"valence": -1.3, "conduction": 7.24}}, "TASK": {"GaN": {"valence": 0.0, "conduction": 3.11}, "amorphous SiO₂": {"valence": -0.92, "conduction": 7.58}}, "r²SCAN": {"GaN": {"valence": 0.0, "conduction": 2.36}, "amorphous SiO₂": {"valence": -0.77, "conduction": 5.6}}, "G₀W₀ from HSE06, in the bulk crystal, on HSE06's scale, with no like correction to the defect's levels": {"known_error": "G₀W₀'s edges aren't shown to be better than the hybrids'. It has no vertex terms or vibrations, its gap of Si is 1.41 eV, or 26% over the 1.12 measured at room temperature, and a start from r²SCAN made seven crystals' gaps 6 to 15% narrower.", "GaN": {"valence": -0.8, "conduction": 3.11}}}, "binding_energy_eV": {"against a free H atom": {"with both in charge +5": {"HSE06": 1.93, "HISS": 1.89}, "with both in charge +4": {"HSE06": 2.0, "HISS": 1.93}, "with both in charge +3": {"HSE06": 1.82, "HISS": 1.79}, "with both in charge +1": {"HSE06": 2.92, "HISS": 3.02, "r²SCAN": 2.73}, "with both in charge 0": {"HSE06": 3.38, "HISS": 3.45, "r²SCAN": 3.21}, "at the valence edge": {"HSE06": 2.91, "HISS": 2.55, "r²SCAN": 3.21}, "at mid-gap": {"HSE06": 2.61, "HISS": 2.57, "r²SCAN": 2.5}, "at the conduction edge": {"HSE06": 1.01, "HISS": 0.54, "r²SCAN": 1.32}}, "against interstitial H, as found at one place 4.8 Å into the GaN": {"at the valence edge, where HSE06 gives that the charge +1": {"HSE06": -0.04, "r²SCAN": 0.78}, "at mid-gap, where HSE06 gives that the charge +1": {"HSE06": 1.26, "r²SCAN": 1.25}, "at the conduction edge, where HSE06 gives that the charge −1": {"HSE06": 0.51, "r²SCAN": 0.97}}}, "reaction_energy_at_mid-gap_eV": {"exchanging atoms with H₂ molecules": {"HSE06": -0.35, "HISS": -0.31, "r²SCAN": -0.16}}, "effect on the gap of GaN": {"bare, it has a deep level in the gap; with the passivant, it is neutral across the gap": ["HSE06", "TASK", "r²SCAN"], "bare, it has a deep level in the gap; with the passivant, it has a deep level in the gap": ["HISS"]}, "lowest_held_charges_as_the_Fermi_level_rises_through_that_gap": {"bare": {"HSE06": ["+5", "+4", "+1", "0", "−1"], "HISS": ["+5", "+4", "+1", "0", "−1"], "TASK": ["0", "−1"], "r²SCAN": ["0", "−1"]}, "passivated": {"HSE06": ["0"], "HISS": ["+6", "0"], "TASK": ["0"], "r²SCAN": ["0"]}}, "charge_transition_levels_eV": {"bare": {"+5/+4": {"HSE06": 0.03, "HISS": 0.38, "TASK": -0.33, "r²SCAN": -0.54}, "+4/+3, which are never the lowest together in HSE06": {"HSE06": 0.22, "HISS": 0.6, "TASK": -0.16, "r²SCAN": -0.3}, "+4/+1": {"HSE06": 0.1, "HISS": 0.39, "TASK": -0.54, "r²SCAN": -0.61}, "+3/+2, which are never the lowest together in HSE06": {"HSE06": 0.54, "HISS": 0.84, "TASK": 0.1, "r²SCAN": -0.05}, "+2/+1, which are never the lowest together in HSE06": {"HSE06": -0.47, "HISS": -0.27, "TASK": -1.55, "r²SCAN": -1.48}, "+1/0": {"HSE06": 0.14, "HISS": 0.42, "TASK": -0.17, "r²SCAN": -0.15}, "0/−1": {"HSE06": 0.84, "HISS": 1.15, "TASK": 0.45, "r²SCAN": 0.47}}, "passivated": {"+6/+5, which are never the lowest together in HSE06": {"HSE06": 0.3, "HISS": 0.66, "TASK": -0.08}, "+6/0": {"HSE06": -0.11, "HISS": 0.18, "TASK": -0.61, "r²SCAN": -0.67}, "+5/+4, which are never the lowest together in HSE06": {"HSE06": -0.04, "HISS": 0.35, "TASK": -0.43}, "+4/+3, which are never the lowest together in HSE06": {"HSE06": 0.41, "HISS": 0.74, "TASK": -0.1}, "+3/+1, which are never the lowest together in HSE06": {"HSE06": -0.52, "HISS": -0.33, "TASK": -1.15}, "+1/0, which are never the lowest together in HSE06": {"HSE06": -0.31, "HISS": -0.01, "TASK": -0.74, "r²SCAN": -0.63}}}, "agreement_of_the_functionals": {"spread_of_the_binding_energy_at_mid-gap": "0.11 eV, or 4% of HSE06's binding energy", "all_give_the_reaction_with_the_elements_one_sign": true}, "bare_at_mid-gap_in_HSE06": [{"charge": "−1", "net_spin_moment_mu_B": 0, "atoms": [{"atom": "C267", "bonds_angstrom": {"Ga86": 1.918, "Ga83": 1.921, "Ga80": 1.925, "Ga53": 1.929}, "bond_angles_degrees": [108.9, 109.4, 109.5, 109.6, 109.7, 109.7], "iao_charge": -0.97}], "new_bonds_angstrom": {"Ga53–C267": 1.93, "Ga80–C267": 1.92, "Ga83–C267": 1.92, "Ga86–C267": 1.92}, "largest_move_of_a_host_atom_angstrom": {"within 5 Å": 0.04, "beyond": 0.03}, "localised_orbitals": [{"eV": 0.49, "spin": "both", "filling": 1.0, "share_on_the_near_atoms": 0.78, "largest_shares": {"C267": 0.3, "N95": 0.08, "Ga53": 0.07, "N41": 0.05}}, {"eV": 0.52, "spin": "both", "filling": 1.0, "share_on_the_near_atoms": 0.79, "largest_shares": {"C267": 0.31, "Ga86": 0.07, "N35": 0.06, "N101": 0.05}}, {"eV": 0.61, "spin": "both", "filling": 1.0, "share_on_the_near_atoms": 0.73, "largest_shares": {"C267": 0.27, "Ga83": 0.07, "N70": 0.06, "N65": 0.06}}], "included_correction_for_periodic_images_eV": 0.12}], "passivated_in_HSE06": [{"charge": "+6", "net_spin_moment_mu_B": 0, "atoms": [{"atom": "C267", "bonds_angstrom": {"N95": 1.17, "Ga80": 2.053}, "bond_angles_degrees": [130.5], "iao_charge": 0.08}, {"atom": "H268", "bonds_angstrom": {"N67": 1.015}, "iao_charge": 0.28}, {"atom": "N8", "bonds_angstrom": {"Ga20": 1.916, "Ga26": 1.936, "Ga23": 1.95, "Ga53": 2.036}, "bond_angles_degrees": [84.0, 86.5, 111.5, 114.9, 121.3, 122.0], "iao_charge": -0.88, "iao_charge_in_the_clean_stack": -0.88}, {"atom": "Ga169", "bonds_angstrom": {"O170": 1.751, "O172": 1.763, "O171": 2.001, "O251": 2.242}, "bond_angles_degrees": [76.5, 80.5, 90.2, 107.7, 160.2, 161.1], "iao_charge": 1.3, "iao_charge_in_the_clean_stack": 1.16}, {"atom": "Ga20", "bonds_angstrom": {"N4": 1.885, "N8": 1.916, "N7": 1.946, "O171": 1.97}, "bond_angles_degrees": [97.3, 101.9, 107.5, 110.7, 118.1, 121.6], "iao_charge": 0.96, "iao_charge_in_the_clean_stack": 0.87}, {"atom": "N35", "bonds_angstrom": {"Ga80": 1.894, "Ga53": 1.903, "Ga52": 1.912, "Ga49": 2.01}, "bond_angles_degrees": [84.9, 101.8, 110.0, 118.0, 119.2, 119.8], "iao_charge": -0.85, "iao_charge_in_the_clean_stack": -0.87}, {"atom": "Ga52", "bonds_angstrom": {"N34": 1.894, "N40": 1.896, "N35": 1.912, "N7": 2.186}, "bond_angles_degrees": [94.1, 94.2, 110.0, 115.8, 117.7, 118.6], "iao_charge": 0.91, "iao_charge_in_the_clean_stack": 0.86}, {"atom": "N67", "bonds_angstrom": {"H268": 1.015, "Ga80": 1.886, "Ga79": 1.951, "Ga85": 1.955}, "bond_angles_degrees": [94.6, 96.4, 107.0, 112.3, 118.5, 121.4], "iao_charge": -0.8, "iao_charge_in_the_clean_stack": -0.86}], "new_bonds_angstrom": {"N7–Ga52": 2.19, "N8–Ga53": 2.04, "Ga20–O171": 1.97, "N35–Ga80": 1.89, "N67–H268": 1.02, "Ga80–C267": 2.05, "N95–C267": 1.17, "Ga169–O251": 2.24}, "broken_bonds_angstrom": {"N8–Ga169": 2.96, "Ga20–N35": 3.34, "Ga52–N67": 2.88, "Ga80–N95": 2.95}, "largest_move_of_a_host_atom_angstrom": {"within 5 Å": 1.03, "beyond": 1.14}, "localised_orbitals": [{"eV": 0.6, "spin": "both", "filling": 0.0, "share_on_the_near_atoms": 0.65, "largest_shares": {"C267": 0.29, "N95": 0.15, "Ga83": 0.09, "Ga86": 0.08}}, {"eV": 1.21, "spin": "both", "filling": 0.0, "share_on_the_near_atoms": 0.68, "largest_shares": {"C267": 0.4, "N95": 0.18}}], "included_correction_for_periodic_images_eV": 3.82}, {"charge": "+5", "net_spin_moment_mu_B": 1, "atoms": [{"atom": "C267", "bonds_angstrom": {"N95": 1.229, "Ga80": 1.965}, "bond_angles_degrees": [121.9], "iao_charge": -0.08}, {"atom": "H268", "bonds_angstrom": {"N67": 1.014}, "iao_charge": 0.28}, {"atom": "N8", "bonds_angstrom": {"Ga20": 1.914, "Ga26": 1.937, "Ga23": 1.951, "Ga53": 2.06}, "bond_angles_degrees": [83.5, 86.0, 110.1, 114.7, 121.6, 122.5], "iao_charge": -0.88, "iao_charge_in_the_clean_stack": -0.88}, {"atom": "Ga169", "bonds_angstrom": {"O170": 1.751, "O172": 1.763, "O171": 2.001, "O251": 2.231}, "bond_angles_degrees": [76.7, 80.8, 90.5, 108.5, 161.7, 163.6], "iao_charge": 1.29, "iao_charge_in_the_clean_stack": 1.16}, {"atom": "Ga20", "bonds_angstrom": {"N4": 1.884, "N8": 1.914, "N7": 1.938, "O171": 1.98}, "bond_angles_degrees": [96.6, 101.3, 108.5, 111.0, 119.3, 120.1], "iao_charge": 0.96, "iao_charge_in_the_clean_stack": 0.87}, {"atom": "N35", "bonds_angstrom": {"Ga52": 1.895, "Ga53": 1.896, "Ga80": 1.924, "Ga49": 2.0}, "bond_angles_degrees": [85.0, 100.6, 110.6, 117.9, 118.5, 120.4], "iao_charge": -0.86, "iao_charge_in_the_clean_stack": -0.87}, {"atom": "Ga52", "bonds_angstrom": {"N34": 1.892, "N40": 1.894, "N35": 1.895, "N7": 2.268}, "bond_angles_degrees": [92.1, 92.1, 108.5, 117.1, 118.7, 119.0], "iao_charge": 0.91, "iao_charge_in_the_clean_stack": 0.86}, {"atom": "N67", "bonds_angstrom": {"H268": 1.014, "Ga80": 1.905, "Ga79": 1.941, "Ga85": 1.954}, "bond_angles_degrees": [93.2, 97.2, 111.7, 111.9, 118.8, 119.2], "iao_charge": -0.8, "iao_charge_in_the_clean_stack": -0.86}], "new_bonds_angstrom": {"N7–Ga52": 2.27, "N8–Ga53": 2.06, "Ga20–O171": 1.98, "N35–Ga80": 1.92, "N67–H268": 1.01, "Ga80–C267": 1.96, "N95–C267": 1.23, "Ga169–O251": 2.23}, "broken_bonds_angstrom": {"N8–Ga169": 2.91, "Ga20–N35": 3.31, "Ga52–N67": 2.8, "Ga80–N95": 2.82, "N95–Ga109": 2.46}, "largest_move_of_a_host_atom_angstrom": {"within 5 Å": 1.0, "beyond": 1.12}, "hirshfeld_spins": {"C267": 0.31, "N95": 0.15, "Ga80": 0.09, "Ga83": 0.07}, "hyperfine_couplings_MHz": [{"atom": "Ga80", "isotope": "Ga-69", "isotropic": 411.5, "principal_values": [370.6, 373.2, 490.8]}, {"atom": "Ga113", "isotope": "Ga-69", "isotropic": 232.2, "principal_values": [213.6, 214.8, 268.1]}, {"atom": "C267", "isotope": "C-13", "isotropic": 4.2, "principal_values": [-33.1, -30.9, 76.7]}, {"atom": "Ga83", "isotope": "Ga-69", "isotropic": 26.7, "principal_values": [8.4, 9.0, 62.8]}], "localised_orbitals": [{"eV": -0.91, "spin": "up", "filling": 1.0, "share_on_the_near_atoms": 0.73, "largest_shares": {"C267": 0.28, "N95": 0.16, "Ga80": 0.06, "Ga83": 0.05}}, {"eV": 0.62, "spin": "down", "filling": 0.0, "share_on_the_near_atoms": 0.77, "largest_shares": {"C267": 0.26, "N95": 0.12, "Ga83": 0.09, "Ga86": 0.08}}, {"eV": 1.15, "spin": "up", "filling": 0.0, "share_on_the_near_atoms": 0.72, "largest_shares": {"C267": 0.34, "N95": 0.18, "Ga86": 0.07}}, {"eV": 1.35, "spin": "down", "filling": 0.0, "share_on_the_near_atoms": 0.71, "largest_shares": {"C267": 0.35, "N95": 0.17, "Ga86": 0.06}}], "included_correction_for_periodic_images_eV": 3.08}, {"charge": "+4", "net_spin_moment_mu_B": 0, "atoms": [{"atom": "C267", "bonds_angstrom": {"N95": 1.289, "Ga80": 1.912, "Ga86": 2.367}, "bond_angles_degrees": [114.1, 115.4, 115.9], "iao_charge": -0.21}, {"atom": "H268", "bonds_angstrom": {"N67": 1.014}, "iao_charge": 0.27}, {"atom": "N8", "bonds_angstrom": {"Ga20": 1.913, "Ga26": 1.939, "Ga23": 1.952, "Ga53": 2.086}, "bond_angles_degrees": [82.9, 85.3, 108.5, 114.5, 121.8, 123.0], "iao_charge": -0.88, "iao_charge_in_the_clean_stack": -0.88}, {"atom": "Ga169", "bonds_angstrom": {"O170": 1.751, "O172": 1.765, "O171": 2.001, "O251": 2.219}, "bond_angles_degrees": [77.0, 80.9, 90.7, 109.2, 163.7, 166.1], "iao_charge": 1.27, "iao_charge_in_the_clean_stack": 1.16}, {"atom": "Ga20", "bonds_angstrom": {"N4": 1.882, "N8": 1.913, "N7": 1.926, "O171": 1.995}, "bond_angles_degrees": [95.8, 99.9, 110.0, 111.1, 118.2, 121.1], "iao_charge": 0.95, "iao_charge_in_the_clean_stack": 0.87}, {"atom": "N35", "bonds_angstrom": {"Ga52": 1.878, "Ga53": 1.89, "Ga80": 1.956, "Ga49": 1.99}, "bond_angles_degrees": [85.0, 97.4, 111.8, 116.4, 119.5, 120.9], "iao_charge": -0.86, "iao_charge_in_the_clean_stack": -0.87}, {"atom": "Ga52", "bonds_angstrom": {"N35": 1.878, "N40": 1.886, "N34": 1.887}, "bond_angles_degrees": [118.9, 119.6, 120.0], "iao_charge": 0.91, "iao_charge_in_the_clean_stack": 0.86}, {"atom": "N67", "bonds_angstrom": {"H268": 1.014, "Ga80": 1.931, "Ga79": 1.939, "Ga85": 1.958}, "bond_angles_degrees": [90.0, 97.2, 111.8, 116.0, 119.0, 119.6], "iao_charge": -0.81, "iao_charge_in_the_clean_stack": -0.86}], "new_bonds_angstrom": {"N8–Ga53": 2.09, "Ga20–O171": 1.99, "N35–Ga80": 1.96, "N67–H268": 1.01, "Ga80–C267": 1.91, "Ga86–C267": 2.37, "N95–C267": 1.29, "Ga169–O251": 2.22}, "broken_bonds_angstrom": {"N8–Ga169": 2.84, "Ga20–N35": 3.28, "Ga52–N67": 2.65, "Ga80–N95": 2.73, "N95–Ga109": 2.47}, "largest_move_of_a_host_atom_angstrom": {"within 5 Å": 0.96, "beyond": 1.1}, "localised_orbitals": [{"eV": -0.62, "spin": "both", "filling": 1.0, "share_on_the_near_atoms": 0.71, "largest_shares": {"C267": 0.23, "N95": 0.15, "Ga80": 0.07, "Ga86": 0.06}}, {"eV": 1.24, "spin": "both", "filling": 0.0, "share_on_the_near_atoms": 0.72, "largest_shares": {"C267": 0.32, "N95": 0.18, "Ga83": 0.07, "Ga86": 0.07}}], "included_correction_for_periodic_images_eV": 2.02}, {"charge": "+3", "net_spin_moment_mu_B": 1, "atoms": [{"atom": "C267", "bonds_angstrom": {"N95": 1.442, "Ga80": 1.896, "Ga86": 2.204, "Ga83": 2.263}, "bond_angles_degrees": [88.6, 107.2, 113.8, 114.2, 115.7, 116.7], "iao_charge": -0.39}, {"atom": "H268", "bonds_angstrom": {"N67": 1.016}, "iao_charge": 0.27}, {"atom": "N8", "bonds_angstrom": {"Ga20": 1.915, "Ga26": 1.942, "Ga23": 1.956, "Ga53": 2.117}, "bond_angles_degrees": [82.0, 84.3, 106.5, 114.6, 121.7, 123.5], "iao_charge": -0.88, "iao_charge_in_the_clean_stack": -0.88}, {"atom": "Ga169", "bonds_angstrom": {"O170": 1.754, "O172": 1.767, "O171": 2.004, "O251": 2.206}, "bond_angles_degrees": [77.4, 81.0, 91.1, 109.8, 166.0, 168.2], "iao_charge": 1.26, "iao_charge_in_the_clean_stack": 1.16}, {"atom": "Ga20", "bonds_angstrom": {"N4": 1.881, "N7": 1.913, "N8": 1.915, "O171": 2.006}, "bond_angles_degrees": [95.1, 98.7, 111.3, 111.4, 116.0, 122.7], "iao_charge": 0.94, "iao_charge_in_the_clean_stack": 0.87}, {"atom": "N35", "bonds_angstrom": {"Ga52": 1.87, "Ga53": 1.88, "Ga80": 1.98, "Ga49": 1.982}, "bond_angles_degrees": [85.1, 94.9, 113.4, 113.7, 120.4, 120.8], "iao_charge": -0.87, "iao_charge_in_the_clean_stack": -0.87}, {"atom": "Ga52", "bonds_angstrom": {"N35": 1.87, "N40": 1.884, "N34": 1.887}, "bond_angles_degrees": [119.4, 119.9, 120.7], "iao_charge": 0.91, "iao_charge_in_the_clean_stack": 0.86}, {"atom": "N67", "bonds_angstrom": {"H268": 1.016, "Ga79": 1.958, "Ga85": 1.97, "Ga80": 1.971}, "bond_angles_degrees": [86.6, 94.9, 112.6, 114.5, 118.7, 126.7], "iao_charge": -0.81, "iao_charge_in_the_clean_stack": -0.86}], "new_bonds_angstrom": {"N8–Ga53": 2.12, "Ga20–O171": 2.01, "N35–Ga80": 1.98, "N67–H268": 1.02, "Ga80–C267": 1.9, "Ga83–C267": 2.26, "Ga86–C267": 2.2, "N95–C267": 1.44, "Ga169–O251": 2.21}, "broken_bonds_angstrom": {"N8–Ga169": 2.75, "Ga20–N35": 3.25, "Ga52–N67": 2.49, "Ga80–N95": 2.7}, "largest_move_of_a_host_atom_angstrom": {"within 5 Å": 0.91, "beyond": 1.07}, "hirshfeld_spins": {"C267": 0.39, "N95": 0.14, "Ga86": 0.07, "Ga83": 0.07}, "hyperfine_couplings_MHz": [{"atom": "Ga86", "isotope": "Ga-69", "isotropic": 110.6, "principal_values": [83.5, 85.5, 162.8]}, {"atom": "Ga83", "isotope": "Ga-69", "isotropic": 113.6, "principal_values": [89.2, 90.8, 161.0]}, {"atom": "C267", "isotope": "C-13", "isotropic": 42.5, "principal_values": [-3.4, -1.2, 132.1]}, {"atom": "N95", "isotope": "N-14", "isotropic": 3.3, "principal_values": [-4.1, -4.0, 18.0]}], "localised_orbitals": [{"eV": -0.51, "spin": "down", "filling": 1.0, "share_on_the_near_atoms": 0.59, "largest_shares": {"C267": 0.21, "N95": 0.11, "Ga80": 0.07, "N98": 0.05}}, {"eV": -0.37, "spin": "up", "filling": 1.0, "share_on_the_near_atoms": 0.65, "largest_shares": {"C267": 0.3, "N95": 0.16, "Ga86": 0.05, "Ga83": 0.05}}, {"eV": 1.37, "spin": "down", "filling": 0.0, "share_on_the_near_atoms": 0.72, "largest_shares": {"C267": 0.34, "N95": 0.12, "Ga83": 0.08, "Ga86": 0.08}}], "included_correction_for_periodic_images_eV": 1.16}, {"charge": "+1", "net_spin_moment_mu_B": 1, "atoms": [{"atom": "C267", "bonds_angstrom": {"Ga53": 1.934, "Ga80": 1.983, "Ga86": 2.032, "Ga83": 2.073}, "bond_angles_degrees": [102.2, 104.2, 104.8, 107.5, 109.5, 126.1], "iao_charge": -0.77}, {"atom": "H268", "bonds_angstrom": {"N35": 1.02, "Ga53": 1.878}, "bond_angles_degrees": [120.5], "iao_charge": 0.27}, {"atom": "N35", "bonds_angstrom": {"H268": 1.02, "Ga20": 1.936, "Ga52": 1.957, "Ga49": 1.96}, "bond_angles_degrees": [91.2, 93.2, 109.5, 110.2, 118.5, 134.1], "iao_charge": -0.82, "iao_charge_in_the_clean_stack": -0.87}, {"atom": "Ga53", "bonds_angstrom": {"N38": 1.871, "N41": 1.874, "H268": 1.878, "C267": 1.934}, "bond_angles_degrees": [67.3, 109.8, 110.3, 116.1, 118.1, 121.3], "iao_charge": 0.81, "iao_charge_in_the_clean_stack": 0.86}], "new_bonds_angstrom": {"N35–H268": 1.02, "Ga53–C267": 1.93, "Ga53–H268": 1.88, "Ga80–C267": 1.98, "Ga83–C267": 2.07, "Ga86–C267": 2.03}, "broken_bonds_angstrom": {"N35–Ga53": 2.55}, "largest_move_of_a_host_atom_angstrom": {"within 5 Å": 0.42, "beyond": 0.04}, "hirshfeld_spins": {"C267": 0.42, "N70": 0.08, "N65": 0.08, "Ga83": 0.08}, "hyperfine_couplings_MHz": [{"atom": "C267", "isotope": "C-13", "isotropic": 35.9, "principal_values": [-12.4, -11.9, 132.0]}, {"atom": "Ga83", "isotope": "Ga-69", "isotropic": -70.8, "principal_values": [-107.9, -106.9, 2.6]}, {"atom": "Ga86", "isotope": "Ga-69", "isotropic": -67.6, "principal_values": [-94.3, -93.2, -15.2]}, {"atom": "N70", "isotope": "N-14", "isotropic": 9.0, "principal_values": [4.0, 4.0, 19.0]}], "localised_orbitals": [{"eV": 0.67, "spin": "down", "filling": 0.0, "share_on_the_near_atoms": 0.81, "largest_shares": {"C267": 0.39, "Ga83": 0.08, "N70": 0.08, "N65": 0.07}}], "included_correction_for_periodic_images_eV": 0.12}, {"charge": "0", "net_spin_moment_mu_B": 0, "atoms": [{"atom": "C267", "bonds_angstrom": {"H268": 1.096, "Ga86": 2.003, "Ga80": 2.009, "Ga83": 2.012, "Ga53": 2.019}, "iao_charge": -0.97}, {"atom": "H268", "bonds_angstrom": {"C267": 1.096}, "iao_charge": 0.25}], "new_bonds_angstrom": {"Ga53–C267": 2.02, "Ga80–C267": 2.01, "Ga83–C267": 2.01, "Ga86–C267": 2.0, "C267–H268": 1.1}, "largest_move_of_a_host_atom_angstrom": {"within 5 Å": 0.12, "beyond": 0.05}, "included_correction_for_periodic_images_eV": 0.0, "near_atoms_angstrom": {"C267": [0.5, 0.13, 0.19], "H268": [-0.5, -0.13, -0.19], "Ga83": [-0.75, 1.52, 0.94], "Ga80": [0.18, -1.71, 0.91], "Ga53": [0.67, 0.18, -1.83], "Ga86": [2.31, 0.66, 0.86], "N65": [-2.49, 0.94, 0.2], "N64": [-1.63, -2.16, 0.26], "N35": [0.18, -1.65, -2.3], "N38": [-0.71, 1.43, -2.42], "Ga50": [-2.48, 0.95, -1.75], "Ga49": [-1.6, -2.16, -1.7], "Ga78": [-2.95, -0.84, 0.86], "N71": [-0.3, 3.26, 0.19], "N95": [0.13, -1.65, 2.85], "N98": [-0.74, 1.45, 2.88], "N73": [2.78, 2.42, 0.19], "N70": [3.65, -0.6, 0.2], "N101": [2.3, 0.66, 2.83]}}], "hydrogen's_vibrations_in_r²SCAN": {"charge": "0", "stretches_with_only_that_bond's_atoms_moving_per_cm": [{"bond": "C267–H268", "length_angstrom": 1.095, "with_H": {"harmonic": 3013, "anharmonic_fundamental": 2880}, "with_D": {"harmonic": 2212, "anharmonic_fundamental": 2140}}], "harmonic_modes_of_its_H_with_all_other_atoms_held_per_cm": [733, 783, 2902], "their_zero_point_energy_eV": {"H": 0.274, "D": 0.194}}, "higher_forms_with_the_passivant": {"charge +6": {"HSE06": [{"eV_higher": 0.46, "net_spin_moment_mu_B": 0, "new_bonds_angstrom": {"N4–Ga49": 2.15, "N8–Ga53": 2.03, "Ga20–O171": 1.96, "N35–Ga80": 1.87, "N64–H268": 1.01, "Ga80–C267": 2.09, "N95–C267": 1.17, "Ga169–O251": 2.19}, "broken_bonds_angstrom": {"N8–Ga169": 2.91, "Ga20–N35": 3.31, "Ga49–N64": 3.01, "Ga80–N95": 2.95, "N95–Ga109": 2.58}}], "r²SCAN": [{"eV_higher": 0.5, "net_spin_moment_mu_B": 0, "new_bonds_angstrom": {"N4–Ga49": 2.16, "N8–Ga53": 2.05, "Ga20–O171": 1.96, "N35–Ga80": 1.87, "N64–H268": 1.01, "Ga80–C267": 2.07, "N95–C267": 1.18, "Ga169–O251": 2.17}, "broken_bonds_angstrom": {"N8–Ga169": 2.88, "Ga20–N35": 3.32, "Ga49–N64": 2.99, "Ga80–N95": 2.94, "N95–Ga109": 2.58}}, {"eV_higher": 1.35, "net_spin_moment_mu_B": 0, "new_bonds_angstrom": {"N8–Ga53": 2.04, "Ga20–O171": 2.02, "N35–Ga80": 1.9, "Ga80–C267": 2.0, "N95–C267": 1.18, "N98–H268": 1.02, "Ga110–H268": 1.9, "Ga169–O251": 2.26}, "broken_bonds_angstrom": {"N8–Ga169": 2.93, "Ga20–N35": 3.4, "Ga80–N95": 2.94, "N98–Ga110": 2.83}}, {"eV_higher": 1.38, "net_spin_moment_mu_B": 0, "new_bonds_angstrom": {"N8–Ga53": 2.04, "Ga20–O171": 2.02, "N35–Ga80": 1.9, "Ga80–C267": 2.0, "N95–C267": 1.19, "N101–H268": 1.02, "Ga115–H268": 1.92, "Ga169–O251": 2.26}, "broken_bonds_angstrom": {"N8–Ga169": 2.93, "Ga20–N35": 3.4, "Ga80–N95": 2.94, "N101–Ga115": 2.76}}]}, "charge +1": {"r²SCAN": [{"eV_higher": 0.07, "net_spin_moment_mu_B": 1, "new_bonds_angstrom": {"Ga53–C267": 2.02, "N65–H268": 1.02, "Ga80–C267": 1.99, "Ga83–C267": 1.9, "Ga83–H268": 1.89, "Ga86–C267": 1.99}, "broken_bonds_angstrom": {"N65–Ga83": 2.71}}, {"eV_higher": 0.13, "net_spin_moment_mu_B": 1, "new_bonds_angstrom": {"Ga53–C267": 1.99, "N67–H268": 1.01, "Ga80–C267": 1.89, "Ga80–H268": 1.86, "Ga83–C267": 1.99, "Ga86–C267": 1.99}, "broken_bonds_angstrom": {"N67–Ga80": 2.8}}]}, "charge 0": {"HSE06": [{"eV_higher": 0.18, "net_spin_moment_mu_B": 0, "new_bonds_angstrom": {"Ga53–C267": 1.99, "Ga80–H268": 1.85, "Ga83–C267": 1.96, "Ga86–H268": 1.83, "C267–H268": 1.1}}], "r²SCAN": [{"eV_higher": 0.03, "net_spin_moment_mu_B": 0, "new_bonds_angstrom": {"Ga53–C267": 2.04, "Ga80–C267": 2.01, "Ga83–C267": 2.01, "Ga86–C267": 1.99, "C267–H268": 1.1}}, {"eV_higher": 0.18, "net_spin_moment_mu_B": 0, "new_bonds_angstrom": {"Ga53–C267": 1.98, "Ga80–H268": 1.82, "Ga83–C267": 1.95, "Ga86–H268": 1.81, "C267–H268": 1.1}}, {"eV_higher": 0.6, "net_spin_moment_mu_B": 0, "new_bonds_angstrom": {"Ga53–C267": 1.94, "N70–H268": 1.02, "Ga80–C267": 1.94, "Ga83–C267": 1.97, "Ga86–C267": 1.88, "Ga86–H268": 1.87}, "broken_bonds_angstrom": {"N70–Ga86": 2.74}}, {"eV_higher": 0.65, "net_spin_moment_mu_B": 0, "new_bonds_angstrom": {"Ga53–C267": 1.94, "N67–H268": 1.01, "Ga80–C267": 1.87, "Ga80–H268": 1.86, "Ga83–C267": 1.96, "Ga86–C267": 1.93}, "broken_bonds_angstrom": {"N67–Ga80": 2.8}}, {"eV_higher": 0.94, "net_spin_moment_mu_B": 0, "new_bonds_angstrom": {"Ga53–C267": 1.96, "Ga80–C267": 1.9, "Ga83–C267": 1.92, "Ga86–C267": 1.92, "N95–H268": 1.03, "Ga109–H268": 1.95}}]}}, "charges_tried_and_not_held_with_the_passivant": {"HSE06": {"+2": "a hole lay in the stack's own filled states, wholly or in part"}, "r²SCAN": {"+4": "a hole lay in the stack's own filled states, wholly or in part", "+3": "the charge or a change of bonds went elsewhere in the stack", "+2": "a hole lay in the stack's own filled states, wholly or in part"}}, "run_times": ["r²SCAN relaxation in our DFT code, 28 runs (266 to 267 atoms): 59 to 561 s each on 16 vCPUs (AMD EPYC, Intel Xeon).", "search of the defect's forms with the learned potential PET-MAD, 6 runs (266 to 267 atoms): 171 to 942 s each on 16 vCPUs (AMD EPYC).", "r²SCAN single point with a search for lower states in our DFT code, 4 runs (266 to 267 atoms): 203 to 272 s each on 16 vCPUs (AMD EPYC).", "r²SCAN rough single points on the proposed forms in our DFT code, 14 runs (266 to 267 atoms): 81 to 200 s each on 16 vCPUs (AMD EPYC, AMD EPYC 9755, Intel Xeon 6975P-C).", "r²SCAN relaxation in our DFT code, 80 runs (266 to 267 atoms): 11 to 71 s each on one H100.", "relaxations with a learned potential, and not DFT, 24 runs (266 to 267 atoms): 4 to 18 s each on one shared H100.", "r²SCAN single point with a search for lower states in our DFT code, 13 runs (266 to 267 atoms): 13 to 36 s each on one H100.", "HSE06 relaxation in our DFT code (266 atoms): 371 s on 16 vCPUs (AMD EPYC).", "HSE06 single point with a search for lower states in our DFT code, 3 runs (266 to 267 atoms): 37 to 42 s each on one H200.", "HSE06 relaxation in our DFT code, 19 runs (266 to 267 atoms): 16 to 49 s each on one H100.", "HSE06 single point with a search for lower states in our DFT code, 16 runs (266 to 267 atoms): 41 to 101 s each on one H100.", "HISS single point with a search for lower states in our DFT code, 13 runs (266 to 267 atoms): 55 to 126 s each on one H100.", "HISS single point with a search for lower states in our DFT code (266 atoms): 93 s on one H200.", "TASK single point with a search for lower states in our DFT code, 13 runs (266 to 267 atoms): 13 to 27 s each on one H100.", "TASK single point with a search for lower states in our DFT code (266 atoms): 142 s on 16 vCPUs (AMD EPYC).", "r²SCAN displacements of hydrogen in our DFT code (267 atoms): 861 s on 16 vCPUs (Intel Xeon 6975P-C).", "HSE06 relaxation in our DFT code, 4 runs (267 atoms): 19 to 29 s each on one H200."]}